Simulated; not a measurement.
{"formula": "La2TcPt3Si4", "space_group": "P-4m2", "property": "Bader charges", "method": {"name": "r²SCAN, with Bader's analysis of the density", "program": "our DFT code", "known_error": "In our tests on over 100 crystals, our DFT code's and VASP's mean charges of an element differed by 0.01 e in the median, and by about 0.3 e at most, in perchlorates, where our DFT code's match a calculation with all the electrons."}, "notes": ["Sites are numbered by element in the order of the structure's list, and are given only where an element's atoms differ by 0.05 e or more.", "A Bader charge is not an oxidation state: in a salt it's usually smaller, and in an alloy it also counts how the atoms share the space.", "Our own script averages the atoms' charges, and gives any maximum of the density on a bond between two like atoms of a non-metal or metalloid to those atoms.", "Electrons between the atoms, as in an electride, count as an atom's unless the density has a maximum there.", "The values leave out spin–orbit coupling."], "values": {"mean_charges_e": {"La": 1.62, "Tc": -0.44, "Pt": -1.75, "Si": 0.61}, "charges_of_unlike_sites_e": {"Pt1": -1.46, "Pt2": -1.9, "Si1": 0.82, "Si2": 0.81, "Si3": 0.41}, "mean_basin_volumes_Å3": {"La": 20.0, "Tc": 18.9, "Pt": 23.7, "Si": 12.9}}, "structure": {"cell": {"a": 4.269, "c": 9.957}, "sites": [["La", "2g", 0, 0.5, 0.256], ["Tc", "1a", 0, 0, 0], ["Pt", "1b", 0.5, 0.5, 0], ["Pt", "2g", 0, 0.5, 0.6215], ["Si", "1c", 0.5, 0.5, 0.5], ["Si", "1d", 0, 0, 0.5], ["Si", "2g", 0, 0.5, 0.8769]], "relaxed_in": "r²SCAN", "starting_structure": "a calculated one from the Alexandria database"}, "ground_state": {"method": "r²SCAN", "program": "our DFT code", "energy_above_hull_meV_per_atom": 0, "magnetic_order": "none"}, "run_times": {"this_property": ["Our DFT code, r²SCAN single point with Bader charges (10 atoms, 486 k-points): 79 s on 4 vCPUs (Intel Xeon)."]}}